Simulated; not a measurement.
{"formula": "Mg2SnBr6", "space_group": "P-31m", "property": "relaxed structure and formation energy", "method": {"name": "r²SCAN+rVV10", "program": "dft", "known_error": "On layered crystals in our tests, it missed measured formation enthalpies by 0.08 eV per atom and volumes by 1.9% on average. Its competing phases and elements may have used any of our builds. Put on one zero, their energies agreed within 0.13 meV per atom in nine of ten, but about one magnetic run in fifty ended in another state."}, "notes": ["A learned potential took the relaxation's first steps, and DFT finished it. No distortion of lower symmetry was looked for, except any that an order of spins or orbitals brings, so the crystal may be unstable against one.", "The values with spin–orbit coupling rest on a further run, with no atom moved. All the others leave it out.", "The hull is built from a list of measured and predicted phases of these elements, in the same method. Most of those were relaxed by a learned potential and then loosely by DFT, which in a few left the potential's cell as it was.", "The formation energy is relative to hcp Mg, grey Sn and solid Br₂.", "Our list of phases has no other structure of this formula, so none was compared.", "The gap of a halide in r²SCAN+rVV10 is typically 25 to 35% too narrow, by our tests."], "values": {"formation_energy_eV_per_atom": -1.383, "energy_above_hull_meV_per_atom": 35, "cohesive_energy_eV_per_atom": 3.16, "band_gap_eV": 3.13, "gap_is_direct": true, "least_direct_gap_eV": 3.13, "density_g_per_cm3": 4.07, "volume_Å3_per_atom": 29.31, "magnetic_order": "none", "formation_energy_with_spin_orbit_eV_per_atom": -1.376, "band_gap_with_spin_orbit_eV": 3.07, "least_direct_gap_with_spin_orbit_eV": 3.07, "dimensions_of_bonding": 2, "is_polar": false, "nearest_neighbours_Å": {"Mg–Br": 2.7, "Sn–Br": 2.96}, "neighbours": {"Mg": "6 Br at 2.70 Å [MgBr₆ octahedron, angles 84 to 95°]", "Sn": "6 Br at 2.96 Å [SnBr₆ octahedron, angles 85 to 95°]", "Br": "2 Mg at 2.70 Å and 1 Sn at 2.96 Å"}, "lowest_mixture_of_other_formulas": [{"formula": "MgBr2", "space_group": "P-3m1", "share_of_atoms": 0.667, "formation_energy_eV_per_atom": -1.71, "structure_is_from": "the Materials Project"}, {"formula": "SnBr2", "space_group": "Pnma", "share_of_atoms": 0.333, "formation_energy_eV_per_atom": -0.832, "structure_is_from": "the Materials Project"}], "energy_above_that_mixture_meV_per_atom": 35}, "structure": {"cell": {"a": 6.93, "c": 6.344}, "sites": [["Mg", "2c", "1/3", "2/3", 0], ["Sn", "1a", 0, 0, 0], ["Br", "6k", 0.3642, 0, 0.243]], "relaxed_in": "r²SCAN+rVV10", "before_relaxation": {"source": "a calculated one from the Alexandria database", "space_group": "P-31m", "cell": {"a": 7.032, "c": 7.057}, "sites": [["Mg", "2c", "1/3", "2/3", 0], ["Sn", "1a", 0, 0, 0], ["Br", "6k", 0.365, 0, 0.2193]]}}, "notes_on_the_results": {"notes": ["Through its 6 Br, Mg shares edges with 3 Mg and 3 Sn. Through its 6 Br, Sn shares edges with 6 Mg.", "The strongest bonds, judged by their lengths, form layers, and the shortest contact between those is Br–Br at 3.77 Å.", "No moments survive from a start with parallel spins.", "The band gap is direct, at A."]}, "run_times": {"relaxation_and_ground_state": ["The learned potential PET-MAD, first guess at the structure, which DFT may not use (9 atoms): 14 s on 4 vCPUs (Intel Xeon).", "r²SCAN+rVV10 single point, 2 runs (9 atoms): 8 s (3×3×3 k-mesh) and 16 s (4×4×4 k-mesh, spin-polarised) on 4 vCPUs (Intel Xeon).", "r²SCAN+rVV10 relaxation (9 atoms, 4×4×4 k-mesh, 6 steps): 28 s on 4 vCPUs (Intel Xeon).", "r²SCAN+rVV10 relaxation (9 atoms, 150 k-points, 2 steps): 4 s on 16 vCPUs (AMD EPYC).", "r²SCAN+rVV10 single point with band energies, 2 runs (9 atoms, 4×4×4 k-mesh): 6 s (bands at 12 k-points) and 14 s (bands at 48 k-points) on 4 vCPUs.", "r²SCAN+rVV10+SOC single point with band energies (9 atoms, 3×3×3 k-mesh, bands at 11 k-points): 6 s on 16 vCPUs (AMD EPYC).", "Together these used 8.4 vCPU-minutes."]}}